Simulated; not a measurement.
{"formula": "Cs3HgCl5", "space_group": "Pnma", "property": "surface energy and band edges", "of": {"face": "(0 0 1)", "termination": "Cl, with Cs at 0.53 Å beneath it as cut"}, "method": {"name": "r²SCAN+rVV10 on a slab, with HSE06 for the band edges that are marked so", "program": "dft", "known_error": "In our tests on ten faces, ionisation energies were on average 0.4 eV off in HSE06 and 0.8 in r²SCAN, and up to 1.1 and 1.7 too low (MgO), and seven faces' affinities 0.3 and 0.4 eV off on average, and up to 0.9 and 1.2; the surface energy is untested."}, "notes": ["The band edges are the crystal's own, and leave out the face's states in the gap.", "The cut breaks 17.0 Cs–Cl (3.40 to 3.72 Å) bonds per nm², for the two new faces together.", "The slab is bare and stoichiometric. A learned potential (PET-OMat) chose its cut and starting positions, from which r²SCAN+rVV10 relaxed it, with its middle held. A reconstruction may have been missed.", "The values leave out spin–orbit coupling.", "The remaining notes are on the crystal's structure and ground state.", "The gap of a halide in r²SCAN+rVV10 is typically 25 to 35% too narrow, by our tests."], "values": {"surface_energy_J_per_m2": 0.24, "ionisation_energy_eV": 6.5, "electron_affinity_eV": 3.17, "ionisation_energy_hse06_eV": 7.05, "electron_affinity_hse06_eV": 2.8, "gap_at_face_eV": 3.23, "filled_surface_states_above_valence_top_eV": 0.11, "tensile_surface_stress_averaged_over_directions_N_per_m": 0.1, "outer_atoms_move_out_from_slab_middle_A": {"Cl": -0.02}}, "structure": {"cell": {"a": 8.689, "b": 10.808, "c": 13.346}, "sites": [["Cs", "4c", 0.0844, 0.25, 0.0504], ["Cs", "8d", 0.0849, 0.0203, 0.3343], ["Hg", "4c", 0.2126, 0.25, 0.6174], ["Cl", "4c", 0.1122, 0.25, 0.7932], ["Cl", "4c", 0.3296, 0.25, 0.2609], ["Cl", "4c", 0.4644, 0.25, 0.9896], ["Cl", "8d", 0.1875, 0.5452, 0.0697]], "relaxed_in": "r²SCAN+rVV10", "starting_structure": "a calculated one from the Materials Project", "slab": {"atoms": 72, "thickness_A": 26.7, "surface_cell": {"a": 8.69, "b": 10.81, "gamma": 90.0}}}, "ground_state": {"method": "r²SCAN+rVV10", "program": "dft", "energy_above_hull_meV_per_atom": 8, "magnetic_order": "none"}, "notes_on_the_results": {"notes": ["Another cut of this face gives 0.26 J/m²."]}, "run_times": {"this_property": ["The learned potential PET-OMat, first guess at the structure, which DFT may not use (36 atoms): 16 s on 4 vCPUs (AMD EPYC).", "The learned potential PET-OMat, screening and relaxations of candidate slabs, 4 runs: from 64 s (at most 128 atoms, 1 face) to 13 min (at most 128 atoms, 13 faces) on 16 vCPUs, summing to 20 min.", "r²SCAN+rVV10 relaxation in a fixed cell, 10 runs (cell with vacuum): from 36 s to 2.5 min (both of those: 72 atoms, 4 k-points, 6 steps) on 16 vCPUs, summing to 13 min.", "r²SCAN+rVV10 single point, 17 runs: from 7 s (36 atoms, 18 k-points) to 2.9 min (108 atoms, 6 k-points, cell with vacuum) on 16 vCPUs, summing to 16 min.", "r²SCAN+rVV10 single point (36 atoms, 2 k-points, cell with vacuum): 51 s on 4 vCPUs (Intel Xeon).", "r²SCAN+rVV10 single point with band energies, 6 runs: from 11 s (36 atoms, 8 k-points, bands at 1 k-point) to 4.8 min (108 atoms, 6 k-points, bands at 14 k-points, cell with vacuum) on 16 vCPUs, summing to 14 min.", "HSE06 single point (36 atoms, 4 k-points): 23 s on 32 vCPUs (AMD EPYC).", "HSE06 single point, 5 runs (cell with vacuum): from 63 s (36 atoms, 2 k-points) to 3.6 min (72 atoms, 2 k-points) on 16 vCPUs, summing to 11 min.", "Together these used 20 vCPU-hours.", "These runs were for 5 cuts of its faces together."]}}